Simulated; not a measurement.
{"formula": "Co5RhTe12", "space_group": "C2/m", "property": "electric field gradients and quadrupole couplings", "method": {"name": "r²SCAN+rVV10", "program": "dft", "known_error": "In our tests on 74 crystals, 83 quadrupole couplings of various elements lay typically 10% from the measured ones, and within 25% four times in five, though small ones can be far off."}, "notes": ["The gradients are for atoms at rest. Vzz is the tensor's principal value of largest size. A coupling is the size of eQVzz/h, for the isotope's tabulated quadrupole moment Q (Stone, IAEA, INDC(NDS)-0833, 2021). A site's number counts its element's sites in the structure's order.", "Spin–orbit coupling is left out, which can move the gradients at and beside Te. In our tests it moved some heavy elements' by next to nothing, and Bi's in Bi₂Se₃ by over half."], "caution": "Some of these results are doubtful; see the notes after them.", "values": {"sites": {"Co1": {"Vzz_1e21_V_per_m2": 1.67, "asymmetry": 0.15, "Vzz_axis": "at 58° to its shortest bond (to Te)", "isotope": "59Co", "quadrupole_coupling_size_MHz": 17.0, "highest_NQR_line_MHz": 3.63}, "Co2": {"Vzz_1e21_V_per_m2": 1.68, "asymmetry": 0.02, "Vzz_axis": "at 58° to its shortest bond (to Te)", "isotope": "59Co", "quadrupole_coupling_size_MHz": 17.1, "highest_NQR_line_MHz": 3.65}, "Co3": {"Vzz_1e21_V_per_m2": 1.46, "asymmetry": 0.05, "Vzz_axis": "at 57° to its shortest bond (to Te)", "isotope": "59Co", "quadrupole_coupling_size_MHz": 14.9, "highest_NQR_line_MHz": 3.18}, "Rh": {"Vzz_1e21_V_per_m2": null}, "Te1": {"Vzz_1e21_V_per_m2": -6.72, "asymmetry": 0.81}, "Te2": {"Vzz_1e21_V_per_m2": -2.18, "asymmetry": 0.28}, "Te3": {"Vzz_1e21_V_per_m2": -6.58, "asymmetry": 0.86}, "Te4": {"Vzz_1e21_V_per_m2": -3.0, "asymmetry": 0.38}}}, "structure": {"cell": {"a": 6.477, "b": 11.2, "c": 11.779, "beta": 100.57}, "sites": [["Co", "2a", 0, 0, 0], ["Co", "4g", 0, 0.3321, 0], ["Co", "4h", 0, 0.1666, 0.5], ["Rh", "2d", 0, 0.5, 0.5], ["Te", "4i", 0.1149, 0, 0.3805], ["Te", "4i", 0.2951, 0, 0.8852], ["Te", "8j", 0.133, 0.3274, 0.3805], ["Te", "8j", 0.206, 0.1664, 0.1159]], "relaxed_in": "r²SCAN+rVV10", "starting_structure": "a calculated one from the Alexandria database"}, "ground_state": {"method": "r²SCAN+rVV10", "program": "dft", "energy_above_hull_meV_per_atom": 42, "magnetic_order": "none"}, "notes_on_the_results": {"notes": ["In 10²¹ V/m², Vzz comes out as +0.19 (asymmetry 0.43) at Rh. That isn't given as a value, since it changes much with the k-points.", "At Co1, a coarser mesh of k-points changes the gradient by 6%.", "At Co3, a coarser mesh of k-points changes the gradient by 6%.", "By Löwdin's projections, Co1's d orbitals hold 7.99 electrons, and dxy + dx²−y² − (dxz + dyz)/2 − dz² is +0.04, with z along the axis of Vzz; Co2's d orbitals hold 7.99 electrons, and dxy + dx²−y² − (dxz + dyz)/2 − dz² is +0.04, with z along the axis of Vzz; Co3's d orbitals hold 7.99 electrons, and dxy + dx²−y² − (dxz + dyz)/2 − dz² is +0.04, with z along the axis of Vzz. These counts move charge from anions to cations, so they compare only between sites with like neighbours, and to about 0.03 electron. A positive imbalance makes Vzz more positive, but uneven p orbitals, which aren't counted, often outweigh it.", "At Te1, Te2, Te3 and Te4, a coarser mesh of k-points may change the gradient by up to a quarter, or by 0.04 × 10²¹ V/m² where it is small.", "Where the asymmetry is near 1, Vzz's sign and axis say little."]}, "run_times": {"this_property": ["r²SCAN+rVV10 single point with electric field gradients, 2 runs (18 atoms): 49 s (252 k-points) and 82 s (480 k-points) on 16 vCPUs (Intel Xeon).", "r²SCAN+rVV10 single point (18 atoms, 252 k-points): 1.8 min on 16 vCPUs (Intel Xeon).", "Together these used 63 vCPU-minutes."]}}